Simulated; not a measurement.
{"formula": "Sr2MnPdO6", "space_group": "R-3m", "property": "a calculation that gave no result", "of": {"calculation": "magnetocrystalline anisotropy", "settings": {"functional": "r2SCAN", "self-consistent": false}}, "method": {"name": "magnetocrystalline anisotropy, for the crystal as relaxed in r²SCAN+U (U = 1.7 eV on Mn)", "program": "dft"}, "notes": ["The remaining notes are on the crystal's structure and ground state.", "In our tests on oxides, the gap in r²SCAN with a U missed measured ones by 0.5 eV on average, and was about as often too wide as too narrow.", "r²SCAN+U can choose the wrong magnetic order, or give one to a crystal that really has none."], "structure": {"cell": {"a": 5.517, "c": 28.199}, "sites": [["Sr", "6c", 0, 0, 0.1193], ["Sr", "6c", 0, 0, 0.2922], ["Mn", "3a", 0, 0, 0], ["Mn", "3b", 0, 0, 0.5], ["Pd", "6c", 0, 0, 0.411], ["O", "18h", 0.1588, 0.8412, 0.0395], ["O", "18h", 0.1554, 0.8446, 0.4576]], "relaxed_in": "r²SCAN+U (U = 1.7 eV on Mn)", "starting_structure": "a calculated one from the Alexandria database"}, "ground_state": {"method": "r²SCAN+U", "program": "dft", "energy_above_hull_meV_per_atom": 58, "magnetic_order": "antiferromagnetic"}, "notes_on_the_results": {"notes": ["The anisotropy is not settled, since the spins' response to spin–orbit coupling comes out unstable. An unstable response may be the method's fault, or the calculated collinear order may be no minimum."]}, "run_times": {"this_calculation": ["r²SCAN single point with force-theorem magnetic anisotropy, stopped by an error, 3 runs (40 atoms, 45 k-points, spin-polarised): 1.9 to 5.2 min each on 16 vCPUs (AMD EPYC), summing to 9.7 min."]}}